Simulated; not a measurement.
{"formula": "Si3N4", "space_group": "P31c", "property": "a dopant's or impurity's charge states, levels and formation energy", "of": {"defect": "Se on N's site", "site": ["N", "6c", 0.0034, 0.6852, 0.0387]}, "series": ["Guests on N's site in Si3N4 (P31c)", "Se on N's site in different crystals"], "results": {"r²SCAN": {"method": {"name": "r²SCAN supercell at one k-point, searched from several starting structures in PBEsol, corrected for its size, and set against HSE06's band edges, with the energies of the states that are stable or nearly so from a larger supercell of 168 atoms", "program": "VASP 6.6.1 for the supercells and the alignment of the band edges, and our DFT code for the host's permittivities, gap in HSE06 and competing phases, with our own scripts for the search, the relaxations and the size correction", "known_error": "As it's run here, 16 levels of single donors were 0.12 eV from measured ones on average, or 39% of their mean depth. It gave no value for 4 more, which may be the harder ones. The tests of the method as it's run here weren't blind: the calculation, and our rules for which values count, were refined after results on those cases had been seen, though nothing was fitted to them. With earlier builds and no larger supercell, a blind test missed our pass mark on 20 donors, whose depths were 0.15 eV from measured ones on average (75% of the mean depth). Formation energies were checked only for 8 interstitial 3d metals in Si, and were 0.43 eV (16%) from measured ones on average, and mostly too low.", "formation_energies": "They are VASP's, all lowered by 0.16 eV, which is our DFT code's difference from it on single points at a charge of +1, each with its own elements. That is because VASP's PAW files here are lighter."}, "values": {"host_band_gap_in_HSE06_eV": 6.13, "stable_charges": [1, -1, -2, -3], "transition_levels": [{"charges": "+1/-1", "above_valence_band_eV": 4.25, "below_conduction_band_eV": 1.88}, {"charges": "-1/-2", "above_valence_band_eV": 4.96, "below_conduction_band_eV": 1.17}, {"charges": "-2/-3", "above_valence_band_eV": 5.02, "below_conduction_band_eV": 1.11}], "formation_energy_with_fermi_level_at_valence_band_top_eV": {"+1": 1.18, "0": 5.61, "-1": 9.67, "-2": 14.63, "-3": 19.66, "-4": 25.94, "-5": 32.61}, "formation_energy_with_fermi_level_in_mid_gap_eV": 4.24, "growth_for_these_energies": {"favours_the_defect": "most", "chemical_potentials_from_elements_at_0_K_eV": {"Se": -0.77, "N": -2.23}, "in_equilibrium_with": ["elemental Si", "solid SiSe₂ from the Materials Project"]}, "unpaired_electrons": {"+1": 0, "-1": 0, "-2": 1, "-3": 0}, "capture_of_a_carrier": {"charge_before": -1, "captures": "hole", "zero_phonon_line_eV": 4.06, "relaxation_energy_eV": 1.48, "mean_phonon_energy_meV": 83, "huang_rhys_factor": 17.8, "classical_barrier_to_nonradiative_capture_eV": 1.12, "emission_peak_if_radiative_eV": 2.58, "emission_width_at_300_K_eV": 0.86}}, "bader_charges": {"method": "Bader's partition of r²SCAN's density in our DFT code, on VASP's structures and spins, in units of e. They are usually much smaller than formal charges.", "by_the_cell's_charge": {"+1": {"guest": -1.45, "atom_that_it_replaces": -2.41, "nearest_neighbours": [{"element": "Si", "count": 3, "mean_charge": 3.12, "in_the_perfect_crystal": 3.21}]}, "−1": {"guest": -1.41, "atom_that_it_replaces": -2.41, "nearest_neighbours": [{"element": "Si", "count": 3, "mean_charge": 2.67, "in_the_perfect_crystal": 3.21}]}, "−2": {"guest": -1.21, "atom_that_it_replaces": -2.41, "nearest_neighbours": [{"element": "Si", "count": 3, "mean_charge": 2.72, "in_the_perfect_crystal": 3.21}, {"element": "N", "count": 3, "mean_charge": -2.4, "in_the_perfect_crystal": -2.41}]}, "−3": {"guest": -1.14, "atom_that_it_replaces": -2.41, "nearest_neighbours": [{"element": "Si", "count": 3, "mean_charge": 2.45, "in_the_perfect_crystal": 3.21}, {"element": "N", "count": 3, "mean_charge": -2.4, "in_the_perfect_crystal": -2.41}]}}}, "second_code": {"method": "Our DFT code repeated the stable states in r²SCAN as single points on VASP's structures and spins, with its own PAW files and its own energies of the elements. It then searched each for a lower electronic state, with the spin free and the atoms held. The structures, the band edges, any change in a larger supercell and any hydrogen-like estimate are taken from the first calculation, so those aren't checked.", "levels_above_valence_band": {"(+1/−1)": {"VASP_eV": 4.25, "dft_eV": 4.24, "difference_as_percent_of_the_gap": -0.2}, "(−1/−2)": {"VASP_eV": 4.96, "dft_eV": 4.99, "difference_as_percent_of_the_gap": 0.5}, "(−2/−3)": {"VASP_eV": 5.02, "dft_eV": 5.0, "difference_as_percent_of_the_gap": -0.4}}, "formation_energy_from_the_elements_in_mid_gap": {"VASP_eV": 5.86, "dft_eV": 5.7, "difference_as_percent": -2.7}, "search_by_charge": {"+1": "It found no state more than 0.05 eV lower.", "−1": "It found no state more than 0.05 eV lower.", "−2": "It found no state more than 0.05 eV lower.", "−3": "It found no state more than 0.05 eV lower."}}, "g0w0": {"method": "Our DFT code ran G₀W₀ from r²SCAN, without spin–orbit coupling, on the host's own cell, with a k-mesh of 3×2×2, and on the defect's closed shells, with the supercell's 84 sites and one k-point. A closed shell's quasiparticle gives the level with the atoms held, and our own code corrects that for the cell's size, taking its charge as a point. VASP's energy of the relaxation that follows is added where an electron leaves, and subtracted where one arrives. A level that takes several electrons at once is the mean of its steps. These levels weren't converged in the cell's size or checked against measurements, and a d or f level can depend strongly on the functional from which G₀W₀ starts.", "host's_gap_eV": 6.94, "levels": {"(+1/−1)": {"r²SCAN's_level_as_percent_of_HSE06's_gap": 69, "G₀W₀'s_level_above_its_valence_band_eV": 4.51, "as_percent_of_its_gap": 65, "steps": [{"from_charge": 1, "to_charge": 0, "G₀W₀'s_level_with_the_atoms_held_eV": 6.1, "r²SCAN's_relaxation_energy_eV": 1.25}, {"from_charge": -1, "to_charge": 0, "G₀W₀'s_level_with_the_atoms_held_eV": 2.65, "r²SCAN's_relaxation_energy_eV": 1.48, "change_in_a_larger_supercell_eV": 0.04}]}, "(−1/−2)": {"r²SCAN's_level_as_percent_of_HSE06's_gap": 81, "G₀W₀'s_level_above_its_valence_band_eV": 5.53, "as_percent_of_its_gap": 80, "steps": [{"from_charge": -1, "to_charge": -2, "G₀W₀'s_level_with_the_atoms_held_eV": 7.33, "r²SCAN's_relaxation_energy_eV": 1.83, "change_in_a_larger_supercell_eV": 0.03}]}, "(−2/−3)": {"r²SCAN's_level_as_percent_of_HSE06's_gap": 82, "G₀W₀'s_level_above_its_valence_band_eV": 5.31, "as_percent_of_its_gap": 76, "steps": [{"from_charge": -3, "to_charge": -2, "G₀W₀'s_level_with_the_atoms_held_eV": 4.45, "r²SCAN's_relaxation_energy_eV": 0.87, "change_in_a_larger_supercell_eV": -0.01}]}}}}, "HSE06": {"method": {"name": "HSE06 supercell at one k-point, with the atoms relaxed from where r²SCAN left them after a search in PBEsol, and corrected for its size, with r²SCAN's changes of energy in a larger supercell of 168 atoms", "program": "Our DFT code, after the semilocal runs in VASP 6.6.1, with our own scripts for the search, the relaxations and the size correction", "known_error": "As it's run here, 19 levels of single donors were 0.10 eV from measured ones on average, or 32% of their mean depth. It gave no value for 1 more, which may be the harder ones. The tests of the method as it's run here weren't blind: the calculation, and our rules for which values count, were refined after results on those cases had been seen, though nothing was fitted to them. With an earlier build of VASP, no larger supercell and the atoms held, a blind test missed our pass mark on 20 donors, whose depths were 0.13 eV from measured ones on average (59% of the mean depth)."}, "values": {"host_band_gap_eV": 6.13, "stable_charges": [1, -1, -3], "further_charges_may_be_stable": true, "transition_levels": [{"charges": "+1/-1", "above_valence_band_eV": 4.14, "below_conduction_band_eV": 1.99}, {"charges": "-1/-3", "above_valence_band_eV": 4.95, "below_conduction_band_eV": 1.18}]}}, "DD-RSH-CAM": {"method": {"name": "DD-RSH-CAM supercell at one k-point, with the atoms relaxed from where r²SCAN left them after a search in PBEsol, and corrected for its size, with r²SCAN's changes of energy in a larger supercell of 168 atoms", "program": "Our DFT code, after the semilocal runs in VASP 6.6.1, with our own scripts for the search, the relaxations and the size correction", "known_error": "As it's run here, 20 levels of single donors were 0.15 eV from measured ones on average, or 50% of their mean depth, and mostly too deep. The tests of the method as it's run here weren't blind: the calculation, and our rules for which values count, were refined after results on those cases had been seen, though nothing was fitted to them. With an earlier build of VASP, no larger supercell and the atoms held, a blind test missed our pass mark on 17 donors, whose depths were 0.19 eV from measured ones on average (79% of the mean depth)."}, "values": {"host_band_gap_eV": 7.26, "stable_charges": [1, -1, -3, -4], "transition_levels": [{"charges": "+1/-1", "above_valence_band_eV": 4.85, "below_conduction_band_eV": 2.41}, {"charges": "-1/-3", "above_valence_band_eV": 5.84, "below_conduction_band_eV": 1.42}, {"charges": "-3/-4", "above_valence_band_eV": 6.95, "below_conduction_band_eV": 0.31}]}}}, "agreement": "The functionals r²SCAN, HSE06 and DD-RSH-CAM agree that this defect can turn positive (a donor level) or negative (an acceptor level), but not on its charges: in r²SCAN it is stable at a charge of +1, −1, −2 and −3; in HSE06 at +1, −1 and −3; in DD-RSH-CAM at +1, −1, −3 and −4. A level counts here however deep it is, and needn't dope the crystal. Further charges may be stable in HSE06. Of the levels that can be compared, (+1/−1) differs most: r²SCAN, HSE06 and DD-RSH-CAM put it 69%, 68% and 67% of the way up their gaps, and differ by 2% of the gap. These results aren't independent: the hybrids start from r²SCAN's structures and spins, or from each other's, and try no other charge, and r²SCAN takes HSE06's band edges.", "formation_energy_from_the_elements_in_mid_gap": {"about": "The guest comes from its element at 0 K, and any atom that it replaces returns to its own, so no compound limits their chemical potentials. The Fermi level is in the middle of HSE06's gap, and each method has its own lowest charge there. The elements have r²SCAN's structures and magnetic orders in each method, but for weak moments and moves worth under 0.05 eV, and any change that r²SCAN found in a larger supercell is added in each. Unless it's noted otherwise, the r²SCAN and rev-vdW-DF2 values are VASP's, shifted by our DFT code's difference from it on single points in r²SCAN. The HSE06 value comes from the same code and supercells as its levels, with no dispersion forces. The rev-vdW-DF2 value comes from single points in VASP on r²SCAN's structures and spins, at each charge within 0.5 eV of the lowest in r²SCAN. HSE06's and rev-vdW-DF2's formation energies haven't been checked against measurements.", "r²SCAN": {"program": "VASP, shifted towards our DFT code", "charge": 1, "energy_eV": 5.7}, "HSE06": {"program": "our DFT code", "charge": 1, "energy_eV": 5.48, "by_charge_with_fermi_level_at_valence_band_top_eV": {"+1": 2.41, "−1": 10.69, "−3": 20.6}}, "rev-vdW-DF2": {"program": "VASP, shifted towards our DFT code", "charge": 1, "energy_eV": 5.71}, "agreement": {"on_the_sign": "they agree", "spread_eV": 0.23, "spread_as_percent_of_the_mean_size": 4}}, "explaining_quantities": {"about": "These are for the first supercell, and the charges that came out stable, except those whose energy is only an estimate. Each functional relaxes from the last one's structure, and stops once it's predicted to gain under 8 meV more (16 in r²SCAN, after its first step), so distances may be a few hundredths of an Å off its own minimum, or still the last one's. One k-point can split bonds that should be equal, by as much as 6% for a soft centre in a narrow gap, and so a splitting of that size doesn't show a real distortion. A guest's move off its site may be false too. Orbitals are Kohn–Sham ones at the supercell's one k-point, which misses the band edges, and count from that functional's own valence-band top with no correction for the cell's charge, so they aren't transition levels. The nearest atoms needn't all be bonded.", "host_band_edges_on_r²SCAN's_structure_with_the_mean_potentials_aligned": {"r²SCAN": {"valence_band_top_eV": 0.0, "conduction_band_bottom_eV": 5.33}, "HSE06": {"valence_band_top_eV": -0.71, "conduction_band_bottom_eV": 5.42}}, "host_static_permittivity_in_r²SCAN_principal_values": [7.6, 7.8, 7.8], "r²SCAN": {"moments_and_shares": "within VASP's atomic spheres", "nearest_atoms_of_the_replaced_atom_Å": {"Si": [1.72, 1.74, 1.74]}, "by_charge": {"+1": {"nearest_atoms_Å": {"Si": [2.16, 2.22, 2.24]}, "guest_off_its_site_Å": 0.61, "largest_move_of_a_host_atom_Å": 0.45, "the_cell's_moment_μB": 0, "highest_filled_orbital": {"eV": -0.15, "percent_on_the_guest": 4}, "lowest_empty_orbital": {"eV": 4.95, "percent_on_the_guest": 17}}, "-1": {"nearest_atoms_Å": {"Si": [2.18, 2.19, 2.52], "N": [2.69]}, "guest_off_its_site_Å": 0.49, "largest_move_of_a_host_atom_Å": 0.94, "the_cell's_moment_μB": 0, "highest_filled_orbital": {"eV": 2.15, "percent_on_the_guest": 1}, "lowest_empty_orbital": {"eV": 5.3, "percent_on_the_guest": 10}}, "-2": {"nearest_atoms_Å": {"Si": [2.27, 2.34, 2.76], "N": [2.69, 2.71, 2.75]}, "guest_off_its_site_Å": 1.96, "largest_move_of_a_host_atom_Å": 0.4, "the_cell's_moment_μB": 1, "moment_on_the_guest_μB": 0.1, "highest_filled_orbital": {"eV": 2.88, "percent_on_the_guest": 26}, "lowest_empty_orbital": {"eV": 3.94, "percent_on_the_guest": 20}}, "-3": {"nearest_atoms_Å": {"Si": [2.4, 2.43, 2.57], "N": [2.73, 2.74, 2.75, 2.99]}, "guest_off_its_site_Å": 2.11, "largest_move_of_a_host_atom_Å": 0.47, "the_cell's_moment_μB": 0, "highest_filled_orbital": {"eV": 2.78, "percent_on_the_guest": 23}, "lowest_empty_orbital": {"eV": 4.68, "percent_on_the_guest": 10}}}}, "HSE06": {"moments_and_shares": "Hirshfeld's and Voronoi's, in our DFT code", "nearest_atoms_of_the_replaced_atom_Å": {"Si": [1.72, 1.74, 1.74]}, "by_charge": {"+1": {"nearest_atoms_Å": {"Si": [2.17, 2.23, 2.25]}, "guest_off_its_site_Å": 0.63, "largest_move_of_a_host_atom_Å": 0.46, "the_cell's_moment_μB": 0, "highest_filled_orbital": {"eV": -0.14, "percent_on_the_guest": 6}, "lowest_empty_orbital": {"eV": 5.77, "percent_on_the_guest": 12}}, "-1": {"nearest_atoms_Å": {"Si": [2.17, 2.17, 2.54], "N": [2.7]}, "guest_off_its_site_Å": 0.49, "largest_move_of_a_host_atom_Å": 0.93, "the_cell's_moment_μB": 0, "highest_filled_orbital": {"eV": 2.33, "percent_on_the_guest": 0}, "lowest_empty_orbital": {"eV": 6.12, "percent_on_the_guest": 6}}, "-3": {"nearest_atoms_Å": {"Si": [2.4, 2.43, 2.57], "N": [2.73, 2.74, 2.76, 2.99]}, "guest_off_its_site_Å": 2.1, "largest_move_of_a_host_atom_Å": 0.47, "the_cell's_moment_μB": 0, "highest_filled_orbital": {"eV": 3.07, "percent_on_the_guest": 17}, "lowest_empty_orbital": {"eV": 5.55, "percent_on_the_guest": 6}}}}, "DD-RSH-CAM": {"moments_and_shares": "Hirshfeld's and Voronoi's, in our DFT code", "nearest_atoms_of_the_replaced_atom_Å": {"Si": [1.72, 1.74, 1.74]}, "by_charge": {"+1": {"nearest_atoms_Å": {"Si": [2.18, 2.23, 2.25]}, "guest_off_its_site_Å": 0.61, "largest_move_of_a_host_atom_Å": 0.47, "the_cell's_moment_μB": 0, "highest_filled_orbital": {"eV": -0.12, "percent_on_the_guest": 10}, "lowest_empty_orbital": {"eV": 6.88, "percent_on_the_guest": 11}}, "-1": {"nearest_atoms_Å": {"Si": [2.18, 2.18, 2.54], "N": [2.7]}, "guest_off_its_site_Å": 0.49, "largest_move_of_a_host_atom_Å": 0.94, "the_cell's_moment_μB": 0, "highest_filled_orbital": {"eV": 2.46, "percent_on_the_guest": 0}, "lowest_empty_orbital": {"eV": 7.23, "percent_on_the_guest": 6}}, "-3": {"nearest_atoms_Å": {"Si": [2.4, 2.44, 2.59], "N": [2.73, 2.74, 2.75, 2.99]}, "guest_off_its_site_Å": 2.1, "largest_move_of_a_host_atom_Å": 0.46, "the_cell's_moment_μB": 0, "highest_filled_orbital": {"eV": 3.38, "percent_on_the_guest": 17}, "lowest_empty_orbital": {"eV": 6.66, "percent_on_the_guest": 6}}, "-4": {"nearest_atoms_Å": {"Si": [2.44, 2.48, 2.49], "N": [2.71, 2.76, 2.78, 2.96, 3.02]}, "guest_off_its_site_Å": 2.23, "largest_move_of_a_host_atom_Å": 0.45, "the_cell's_moment_μB": 1, "moment_on_the_guest_μB": 0.09, "highest_filled_orbital": {"eV": 4.41, "percent_on_the_guest": 12}, "lowest_empty_orbital": {"eV": 6.63, "percent_on_the_guest": 7}}}}}, "structure": {"host": {"relaxed_in": "r²SCAN", "relaxed_by": "our DFT code", "cell": {"a": 7.753, "c": 5.62}, "sites": [["Si", "6c", 0.082, 0.5124, 0], ["Si", "6c", 0.0863, 0.8328, 0.2922], ["N", "2a", 0, 0, 0.2929], ["N", "2b", "1/3", "2/3", 0.9444], ["N", "6c", 0.0034, 0.6852, 0.0387], ["N", "6c", 0.0456, 0.3902, 0.2727]], "starting_structure": "a calculated one from the Materials Project"}, "defect_in_r²SCAN": {"supercell_vectors_Å": [[3.876, -6.714, 5.62], [-7.753, 0.0, 5.62], [-3.876, -6.714, -5.62]], "the_16_nearest_atoms_from_the_guest_by_charge_Å": {"+1": [["Si", -0.75, 0.97, -1.78], ["Si", 0.44, 1.56, 1.51], ["Si", 1.99, -0.96, -0.37], ["N", 1.89, -1.56, 1.27], ["N", -2.22, 0.07, -1.75], ["N", 0.39, 0.48, 2.82], ["Si", 0.71, -1.23, 2.52], ["N", -2.64, 0.28, 1.19], ["N", 1.44, -1.9, -1.71], ["N", -0.88, -1.85, 2.2], ["N", 0.33, 0.45, -2.99], ["N", -0.91, 2.6, 1.34], ["N", 3.02, 0.37, -0.65], ["N", -0.92, 2.64, -1.53], ["N", 1.96, 2.3, 1.2], ["Si", -3.25, -0.27, -0.38]], "-1": [["Si", 1.89, -1.05, -0.22], ["Si", 0.5, 1.37, 1.63], ["Si", -1.04, 0.9, -2.11], ["N", -2.17, -0.33, -1.54], ["N", 0.46, 0.27, -2.85], ["N", -2.62, 0.08, 1.35], ["N", 1.95, -1.73, 1.39], ["N", -0.88, 2.4, 1.5], ["N", 1.47, -2.09, -1.52], ["N", -0.9, 2.49, -1.37], ["N", 0.43, 0.29, 2.94], ["Si", 0.75, -1.4, 2.62], ["N", 3.07, 0.17, -0.49], ["N", -0.85, -2.03, 2.31], ["N", 2.03, 2.12, 1.37], ["Si", -3.19, -0.53, -0.21]], "-2": [["Si", 2.22, 0.5, 0.0], ["Si", -0.01, 2.06, -1.1], ["N", -1.69, 1.45, -1.51], ["N", -0.28, -0.68, 2.61], ["N", 2.24, -0.64, -1.45], ["Si", -2.6, 0.94, -0.11], ["N", -2.09, 1.51, 1.49], ["N", 2.54, -0.34, 1.53], ["Si", 1.32, -0.01, 2.73], ["Si", 1.07, 2.6, 1.3], ["N", -3.0, -0.77, 0.1], ["Si", 1.35, 0.0, -2.81], ["N", 1.19, -2.94, 0.09], ["N", -0.26, -0.62, -3.12], ["Si", -1.64, 0.39, 2.75], ["N", 0.97, 1.69, -2.59]], "-3": [["Si", 2.31, 0.67, 0.08], ["Si", 0.07, 2.2, -1.03], ["Si", -2.37, 0.98, -0.07], ["N", -1.59, 1.61, -1.53], ["N", -0.18, -0.59, 2.67], ["N", 2.32, -0.52, -1.38], ["N", -1.98, 1.62, 1.55], ["N", -2.94, -0.7, 0.12], ["Si", 1.15, 2.59, 1.19], ["N", 2.65, -0.27, 1.55], ["Si", 1.42, 0.08, 2.73], ["Si", 1.45, 0.11, -2.75], ["N", 1.31, -2.87, 0.11], ["N", -0.15, -0.53, -3.11], ["N", -1.22, -2.57, -1.39], ["Si", -1.52, 0.48, 2.78]]}}}, "notes": {"on all the methods": ["Charges from +1 to −5 were calculated, in a supercell of 84 atoms whose images lie 9.6 Å apart. There, at one mean-value k-point, away from Γ, VASP relaxed 176 defect structures with PBEsol, and then, with r²SCAN, the best at each charge that the defect held. A relaxation stops, often at its first step in the second functional, once it is predicted to gain under 4 meV more in the first or 8 meV in the second (16 after its first step), and that gain is counted. One that runs out of steps may have up to 50 meV left. The size correction (after Kumagai and Oba) uses a static permittivity of 7.6 to 7.8 by axis. Of the structures in PBEsol, 64 began from random distortions on the reported site, at charges of +1, 0, −1, −2, −3 and −4, and one of these came to no usable end. Where PBEsol left other forms near the best there, the lowest few were relaxed in r²SCAN too. Last, three in PBEsol began from the best structure of a nearby charge. That stage, with its finds carried to nearby charges, lowered the first supercell's own state by 0.19 eV at 0. Since the first supercell's size can decide between close structures, one more of them, at a charge of −1, was relaxed in r²SCAN in a larger one too. For the charge −1 such a structure lies 0.23 eV (4% of HSE06's gap) below the earlier choice there, and 0.16 eV below it in the first supercell. It takes that one's place in both cells. A structure that was replaced didn't go on to the hybrids, in which it could be the lower. Each of three sites of N had its own search through the charges. The numbers here are for the site N3, on which the defect costs least in r²SCAN, to within 0.05 eV, at a charge of −1. Of the four sites that N has, only three were calculated.", "The levels on the other sites are only for information, and are from r²SCAN's energies in the first supercell, counted from HSE06's valence-band top. On N4 it costs 0.06 eV more in mid-gap, and has (+1/−1) at 4.37 eV; (−1/−2) at 4.73 eV; (−2/−3) at 4.94 eV; (−3/−4) at 5.65 eV. On N1 it costs 1.04 eV more in mid-gap, and has (+3/+2) at 0.03 eV; (+2/+1) at 0.72 eV; (+1/−1) at 4.71 eV.", "Only the nearest neighbours are listed, so longer bonds may be left out.", "An element's sites are numbered in the order in which the structure lists them.", "Every value leaves out spin–orbit coupling, which in r²SCAN hardly changes the host's gap.", "The host was relaxed with its symmetry kept. On a coarser k-mesh that both codes took, VASP's gap with the supercell's PAW files differs from our DFT code's in HSE06 by +0.006 eV (+0.1%), and in DD-RSH-CAM by +0.043 eV (+0.6%). The conduction-band bottom is set by our DFT code's gap, so depths below it from VASP's cells would change by as much against VASP's own.", "DD-RSH-CAM's share of exact exchange comes from the electronic permittivity in r²SCAN, and wasn't made self-consistent. Fitted to the screening in the random-phase approximation on r²SCAN's bands, its inverse range is 1.46 Å⁻¹.", "The search can still miss a lower structure. In 91 settled defects of a random sample, twelve further random starting structures at each charge that they held lowered the least energy at some Fermi level by over 0.1 eV in 11, in r²SCAN's first supercell. The median of those falls was 0.4 eV (17% of the gap), and the largest 1.9 eV. Counting unstable charges too, 27 of 424 states fell by over 0.1 eV. This record's values include no such further random structures.", "At a charge of 0, the stage with random starts replaced the search's earlier state, for a gain of under 0.5 eV. That earlier state didn't go on to any larger supercell or hybrid, where it could be the lower. ", "To scale any error here, 0.1 eV is 1.6% of this crystal's gap in HSE06. The tests and other runs of ours that the methods' notes cite mostly used earlier builds of the programs."], "on r²SCAN": ["Aligned by the mean electrostatic potential, HSE06's valence-band top lies 0.71 eV below r²SCAN's, and its conduction-band bottom 0.09 eV above r²SCAN's, whose gap is 5.33 eV with the supercell's settings. Unless it is said below, a deep level stays put while those edges move, so its depth changes by that edge's shift.", "With r²SCAN, VASP also relaxed the states that are stable or nearly so in a larger supercell, of 168 atoms whose images lie 13.4 Å apart, and corrected them likewise. That changed their energies by −0.06 eV at +1, −0.06 eV at 0, −0.02 eV at −1, +0.01 eV at −2, −0.01 eV at −3 and −0.08 eV at −4. The results include those changes, while the structures and the relaxation that follows a capture are the first cell's. Any other charge takes the change of the nearest one that was repeated, or of that one's earlier structure where the larger cell chose another. Counting from the valence-band top, and with the structures that the larger cell chose, the first cell alone gave (+1/−1) at 4.23 eV; (−1/−2) at 4.93 eV; (−2/−3) at 5.04 eV.", "The level (+1/−1) takes more than one electron at once (negative U), and there the charge 0 lies 0.18 eV higher.", "At a charge of +1, it has 3 Si at 2.16 to 2.24 Å, where N had 3 Si at 1.73 Å, and lies 0.6 Å off the site. At a charge of −1, it has 3 Si at 2.18 to 2.52 Å, where N had 3 Si at 1.73 Å, and lies 0.5 Å off the site, and one Si atom has moved 0.9 Å away from the defect's site. At a charge of −2, with one unpaired electron and 62% of the atoms' spin on two Si and one Se, it has 3 Si at 2.27 to 2.76 Å and 3 N at 2.69 to 2.75 Å, where N had 3 Si at 1.73 Å and 2 N at 2.88 Å (of which 1 Si is now 3.09 Å away), and lies 2.0 Å off the site. At a charge of −3, it has 3 Si at 2.40 to 2.57 Å and 3 N at 2.74 Å, where N had 3 Si at 1.73 Å and 2 N at 2.88 Å (of which 1 Si is now 3.07 Å away), and lies 2.1 Å off the site.", "At a charge of −1 the defect can capture a hole from the valence-band top, which frees 4.06 eV. The atoms then move, by 2.1 amu^½ Å in mass-weighted distance, and give 1.48 eV to phonons, so the emission peaks at 2.58 eV. Of that relaxation, 0.17 eV is the correction for the cell's size, mostly for the ions' polarisation beyond it. The motion and its forces are only those within the cell. By the forces that set off that motion, the phonons' mean energy is 83 meV, and so the Huang–Rhys factor is 18. That makes the band 0.83 eV wide at half its height in the cold, and 0.86 eV at 300 K. The two states' parabolas cross 1.1 eV up, which is the classical barrier to capture without light. Any error in HSE06's gap passes into these energies. This capture is at the level (0/−1), 4.06 eV above the valence-band top and 2.07 eV below the conduction-band bottom. That isn't among the levels above, since the state at a charge of 0 misses being stable by 0.18 eV where it comes nearest. In that state, with one unpaired electron and 32% of the atoms' spin on one Si, it has 3 Si at 2.19 to 2.35 Å, where N had 3 Si at 1.73 Å, and lies 0.5 Å off the site. Stiff modes rule the phonons' mean energy, so the Huang–Rhys factor is a lower bound. The hole is taken from its band's edge, though by this method it first traps itself in this crystal, by perhaps 0.29 eV, which would lower the zero-phonon line by as much. In our tests of an earlier version of this method in GaN, emission peaks were 0.15 to 0.9 eV too low, or 4 to 26% of its gap.", "N₂ is taken as no richer than at 1000 K and 1 bar, and all else is at 0 K.", "The supercell's shape and volume were held, and the strain around this Se reaches its images, so the formation energies may be too high or too low.", "The size correction reaches 4.9 eV in the first supercell, so the energy at a charge of −3, −4 and −5 is less sure. The charge −2 is stable by only 0.03 eV, which is within this method's error, so it may not be stable at all. HSE06 often makes so wide a gap too narrow, by a few tenths of an eV or, in the widest, by over 2 eV, so levels may lie further from one edge or both than is given, and one just inside the true gap may be missed. The edges' error also passes into the formation energies of charged states, and of those with a shallow or localised carrier.", "The chemical potentials rest on energies at 0 K in r²SCAN, by our DFT code, of the elements, the host and any competing phases, each relaxed within its symmetry and searched for lower magnetic states in small cells. Those phases were picked from lists of known and predicted crystals by earlier calculations and learned potentials' estimates, so one may have been missed. Unmeasured cells that seem to be only the host with a little of the guest weren't counted.", "At a charge of −2 and −3 it has moved so far that it is really an interstitial beside a vacancy."], "on HSE06": ["Our DFT code then relaxed the perfect cell and seven of the defect's structures in HSE06, on the same lattice. The perfect cell's atoms moved by up to 0.01 Å, which gained 0.01 eV, and the defect's structures were given the same moves beforehand. The valence-band top and the gap of 6.13 eV are HSE06's by our DFT code for the crystal's own cell, whose atoms were relaxed likewise, but on a k-mesh and with its symmetry kept. That hardly changed the gap.", "At each structure's end our DFT code searched for a lower electronic state, with the net spin free. The atoms were held in that search, so it can miss a state that is lower only once they have moved. For the states that count it found none more than 0.03 eV lower.", "With r²SCAN, VASP also relaxed the states that are stable or nearly so in a larger supercell, of 168 atoms whose images lie 13.4 Å apart, and corrected them likewise. That changed their energies by −0.06 eV at +1, −0.06 eV at 0, −0.02 eV at −1, +0.01 eV at −2, −0.01 eV at −3 and −0.08 eV at −4. HSE06 wasn't run in that cell, and its energies at those charges are given the same changes. Any other charge takes the change of the nearest one that was repeated, or of that one's earlier structure where the larger cell chose another.", "As the Fermi level rises through the gap, the defect's charge goes from +1 to −1, then −3. (+1/−1) lies 4.14 eV above the valence-band top and 1.99 eV below the conduction-band bottom. It takes more than one electron at once (negative U), and there the charge 0 lies 0.29 eV higher. (−1/−3) lies 4.95 eV above the valence-band top and 1.18 eV below the conduction-band bottom. It takes more than one electron at once, but there the charge −2 lies 0.08 eV higher, so near that a negative U isn't shown.", "Counting from the valence-band top, the study from r²SCAN's energies, in the same gap, has (+1/−1) at 4.25 eV; (−1/−2) at 4.96 eV; (−2/−3) at 5.02 eV.", "At a charge of +1, it has 3 Si at 2.17 to 2.25 Å, where N had 3 Si at 1.73 Å, and lies 0.6 Å off the site. At a charge of −1, it has 3 Si at 2.17 to 2.54 Å, where N had 3 Si at 1.73 Å, and lies 0.5 Å off the site, and one Si atom has moved 0.9 Å away from the defect's site. At a charge of −3, it has 3 Si at 2.40 to 2.57 Å and 3 N at 2.73 to 2.76 Å, where N had 3 Si at 1.73 Å and 2 N at 2.88 Å (of which 1 Si is now 3.05 Å away), and lies 2.1 Å off the site.", "The defect's own relaxation in HSE06 gained 0.02 eV at +1, 0.01 eV at 0, 0.01 eV at −1, 0.00 eV at −2, 0.01 eV at −3, 0.01 eV at −4 and 0.01 eV at −5.", "The following capture's numbers are only for information, and aren't settled, since one of its two states isn't counted as stable. At a charge of −1 the defect can capture a hole from the valence-band top, which frees 3.85 eV. The atoms then move, by 2.0 amu^½ Å in mass-weighted distance, and give 1.43 eV to phonons, so the emission peaks at 2.42 eV. Of that relaxation, 0.17 eV is the correction for the cell's size, mostly for the ions' polarisation beyond it. The motion and its forces are only those within the cell. By the forces that set off that motion, the phonons' mean energy is 85 meV, and so the Huang–Rhys factor is 17. That makes the band 0.82 eV wide at half its height in the cold, and 0.85 eV at 300 K. The two states' parabolas cross 1.0 eV up, which is the classical barrier to capture without light. Any error in HSE06's gap passes into these energies. This capture is at the level (0/−1), 3.85 eV above the valence-band top and 2.28 eV below the conduction-band bottom. That isn't among the levels above, since the state at a charge of 0 misses being stable by 0.29 eV where it comes nearest. In that state, with one unpaired electron and 46% of the atoms' spin on two Si, it has 3 Si at 2.20 to 2.36 Å, where N had 3 Si at 1.73 Å, and lies 0.5 Å off the site, and one Si atom has moved 0.7 Å away from the defect's site.", "HSE06 often makes so wide a gap too narrow, by a few tenths of an eV or, in the widest, by over 2 eV, so levels may lie further from one edge or both than is given, and one just inside the true gap may be missed.", "At a charge of −3 it has moved so far that it is really an interstitial beside a vacancy."], "on DD-RSH-CAM": ["Our DFT code then relaxed the perfect cell and seven of the defect's structures in DD-RSH-CAM, on the same lattice. The perfect cell's atoms moved by up to 0.02 Å, which gained 0.04 eV, and the defect's structures were given the same moves beforehand. The valence-band top and the gap of 7.26 eV are DD-RSH-CAM's by our DFT code for the crystal's own cell, whose atoms were relaxed likewise, but on a k-mesh and with its symmetry kept. That widened the gap by 0.02 eV. DD-RSH-CAM's share of exact exchange falls from 100% at short range to 25% at long range, which is the inverse of the crystal's electronic permittivity, and is half way between at 0.3 Å.", "At each structure's end our DFT code searched for a lower electronic state, with the net spin free. The atoms were held in that search, so it can miss a state that is lower only once they have moved. For the states that count it found none more than 0.03 eV lower.", "With r²SCAN, VASP also relaxed the states that are stable or nearly so in a larger supercell, of 168 atoms whose images lie 13.4 Å apart, and corrected them likewise. That changed their energies by −0.06 eV at +1, −0.06 eV at 0, −0.02 eV at −1, +0.01 eV at −2, −0.01 eV at −3 and −0.08 eV at −4. DD-RSH-CAM wasn't run in that cell, and its energies at those charges are given the same changes. Any other charge takes the change of the nearest one that was repeated, or of that one's earlier structure where the larger cell chose another.", "As the Fermi level rises through the gap, the defect's charge goes from +1 to −1, then −3, then −4. (+1/−1) lies 4.85 eV above the valence-band top and 2.41 eV below the conduction-band bottom. It takes more than one electron at once (negative U), and there the charge 0 lies 0.28 eV higher. (−1/−3) lies 5.84 eV above the valence-band top and 1.42 eV below the conduction-band bottom. It takes more than one electron at once (negative U), and there the charge −2 lies 0.20 eV higher. (−3/−4) lies 6.95 eV above the valence-band top and 0.31 eV below the conduction-band bottom.", "Counting from the valence-band top, the study from r²SCAN's energies, in HSE06's gap of 6.1 eV, has (+1/−1) at 4.25 eV; (−1/−2) at 4.96 eV; (−2/−3) at 5.02 eV. That puts (+1/−1) 1.88 eV, (−1/−2) 1.17 eV and (−2/−3) 1.11 eV below HSE06's conduction-band bottom.", "At a charge of +1, it has 3 Si at 2.18 to 2.25 Å, where N had 3 Si at 1.73 Å, and lies 0.6 Å off the site. At a charge of −1, it has 3 Si at 2.18 to 2.54 Å, where N had 3 Si at 1.73 Å, and lies 0.5 Å off the site, and one Si atom has moved 0.9 Å away from the defect's site. At a charge of −3, it has 3 Si at 2.40 to 2.59 Å and 3 N at 2.74 Å, where N had 3 Si at 1.73 Å and 2 N at 2.89 Å (of which 1 Si is now 3.07 Å away), and lies 2.1 Å off the site. At a charge of −4, with one unpaired electron and 58% of the atoms' spin on three Si and one Se, it has 3 Si at 2.44 to 2.49 Å and 4 N at 2.71 to 2.96 Å, where N had 3 Si at 1.73 Å and 2 N at 2.89 Å (of which 1 Si is now 3.14 Å away), and lies 2.2 Å off the site.", "The defect's own relaxation in DD-RSH-CAM gained 0.03 eV at +1, 0.02 eV at 0, 0.02 eV at −1, 0.02 eV at −2, 0.02 eV at −3, 0.02 eV at −4 and 0.04 eV at −5.", "The following capture's numbers are only for information, and aren't settled, since one of its two states isn't counted as stable. At a charge of −1 the defect can capture a hole from the valence-band top, which frees 4.57 eV. The atoms then move, by 2.0 amu^½ Å in mass-weighted distance, and give 1.54 eV to phonons, so the emission peaks at 3.03 eV. Of that relaxation, 0.17 eV is the correction for the cell's size, mostly for the ions' polarisation beyond it. The motion and its forces are only those within the cell. By the forces that set off that motion, the phonons' mean energy is 87 meV, and so the Huang–Rhys factor is 18. That makes the band 0.86 eV wide at half its height in the cold, and 0.89 eV at 300 K. The two states' parabolas cross 1.5 eV up, which is the classical barrier to capture without light. Any error in DD-RSH-CAM's gap passes into these energies. This capture is at the level (0/−1), 4.57 eV above the valence-band top and 2.69 eV below the conduction-band bottom. That isn't among the levels above, since the state at a charge of 0 misses being stable by 0.28 eV where it comes nearest. In that state, with one unpaired electron and 47% of the atoms' spin on two Si, it has 3 Si at 2.20 to 2.36 Å, where N had 3 Si at 1.73 Å, and lies 0.5 Å off the site, and one Si atom has moved 0.7 Å away from the defect's site.", "In the study in r²SCAN, the last electron at a charge of −4 is bound hardly more deeply, if at all, than one that traps itself in the perfect crystal, which gains 0.35 eV with its self-interaction avoided. So it may belong or pass to the host, and that charge may not be stable.", "At a charge of −3 and −4 it has moved so far that it is really an interstitial beside a vacancy."]}, "run_times": ["HSE06 single point, with a search for lower states, in our DFT code, 2 runs (84 atoms): 182 to 367 s each on 8 vCPUs (AMD EPYC, Intel Xeon).", "HSE06 relaxation, with a search for lower states, in our DFT code, 8 runs (84 atoms): 106 to 1,130 s each on 8 vCPUs (AMD EPYC, Intel Xeon).", "HSE06 band edges of the host in our DFT code (28 atoms): 16 s on 16 vCPUs (AMD EPYC).", "HSE06 relaxation of the host's own cell in our DFT code (28 atoms): 45 s on 8 vCPUs (AMD EPYC).", "HSE06 band edges of the host in our DFT code (28 atoms): 135 s on 8 vCPUs (Intel Xeon).", "DD-RSH-CAM single point, with a search for lower states, in our DFT code, 2 runs (84 atoms): 237 to 921 s each on 8 vCPUs (AMD EPYC, Intel Xeon).", "DD-RSH-CAM relaxation, with a search for lower states, in our DFT code, 8 runs (84 atoms): 117 to 3,198 s each on 8 vCPUs (AMD EPYC, Intel Xeon).", "DD-RSH-CAM band edges of the host in our DFT code (28 atoms): 34 s on 16 vCPUs (AMD EPYC).", "DD-RSH-CAM relaxation of the host's own cell in our DFT code (28 atoms): 90 s on 8 vCPUs (AMD EPYC).", "DD-RSH-CAM band edges of the host in our DFT code (28 atoms): 92 s on 8 vCPUs (AMD EPYC).", "HSE06 single point of a reference in our DFT code, 2 runs (2 to 3 atoms): 8 to 26 s each on 8 vCPUs (AMD EPYC).", "r²SCAN single point, with a search for lower states, in our DFT code, 5 runs (84 atoms): 33 to 172 s each on 8 vCPUs (AMD EPYC, Intel Xeon).", "r²SCAN single point of a reference in our DFT code, 2 runs (2 to 3 atoms): 3 to 4 s each on 8 vCPUs (AMD EPYC).", "G₀W₀ of the host in our DFT code (28 atoms): 11 s on 16 vCPUs (AMD EPYC).", "G₀W₀ of a doped supercell in our DFT code, 3 runs (84 atoms): 80 to 228 s each on 16 vCPUs (AMD EPYC, Intel Xeon)."]}